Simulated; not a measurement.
{"formula": "KBiGeS3", "space_group": "P2_1/m", "property": "band gap", "method": {"name": "HSE06, without phonons or spin–orbit coupling, but for the values that name the coupling", "program": "dft", "known_error": "In our tests on 56 compounds of Tl, Pb or Bi, HSE06 without spin–orbit coupling missed the measured gap by 0.5 eV on average, and was usually too wide."}, "notes": ["HSE06's band edges were sought on its k-mesh, at points where the ground state's bands lie at or near their edges, and where its own levels pointed to a narrower gap. So a place that symmetry doesn't fix is usually taken from those bands, and is only rough.", "The change that spin–orbit coupling makes to the gap is from HSE06 made self-consistent with it.", "In our tests on 16 gaps under 4 eV, HSE06 with the coupling was 0.2 eV narrower than measured on average, and it can be 1 eV narrower in an ionic crystal.", "Coordinates of k are in the reciprocal axes of the conventional cell."], "structure": {"cell": {"a": 8.134, "b": 3.887, "c": 10.83, "beta": 107.2}, "sites": [["K", "2e", 0.251, 0.25, 0.2953], ["Bi", "2e", 0.6443, 0.25, 0.154], ["Ge", "2e", 0.1262, 0.25, 0.5598], ["S", "2e", 0.0856, 0.25, 0.7609], ["S", "2e", 0.6063, 0.25, 0.8855], ["S", "2e", 0.6677, 0.25, 0.4175]], "relaxed_in": "r²SCAN+rVV10", "starting_structure": "a calculated one from the Alexandria database"}, "values": {"band_gap_eV": 1.56, "gap_type": "indirect", "valence_top_at": "near k = (0.48, 0.14, −0.02)", "conduction_bottom_at": "near k = (0.06, 0, −0.25)", "least_direct_gap_eV": 1.78, "least_direct_gap_at": "near k = (0.03, 0, −0.17)", "band_gap_with_spin_orbit_eV": 1.26, "least_direct_gap_with_spin_orbit_eV": 1.51}, "ground_state": {"method": "r²SCAN+rVV10", "program": "dft", "energy_above_hull_meV_per_atom": 71, "band_gap_eV": 1.22, "band_gap_with_spin_orbit_eV": 0.96, "magnetic_order": "none"}, "run_times": {"this_property": ["HSE06 single point with band energies, 2 runs (12 atoms, bands at 5 k-points): 7 s (12 k-points) and 12 s (48 k-points) on 16 vCPUs (AMD EPYC).", "HSE06+SOC single point with band energies (12 atoms, 12 k-points, bands at 5 k-points): 49 s on 16 vCPUs (AMD EPYC).", "Together these used 18 vCPU-minutes."]}}